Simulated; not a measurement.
{"formula": "Mg2HfSnO6", "space_group": "R3", "property": "elastic stiffness", "method": {"name": "r²SCAN, from the stresses under strains of about 1% with the atoms relaxed, at 0 K", "program": "dft", "known_error": "In our tests of r²SCAN on semiconductors and insulators without moments, the bulk modulus was typically 6% from the measured one (167 crystals), and the shear modulus 4%, mostly too high (57)."}, "notes": ["The constants are the independent ones, in Voigt's notation, with x along a and y in the plane of a and b.", "The first three moduli are a polycrystal's, as Hill's means of Reuss's and Voigt's bounds, and they give the sound speeds and the Debye temperature. The hydrostatic bulk modulus is a single crystal's, in the limit of zero pressure. The minimum conductivity is Cahill's estimate of what vibrations alone would carry in the same solid fully disordered, at high temperature, and isn't the crystal's.", "An elastically stable crystal can still have unstable vibrations.", "The values leave out spin–orbit coupling.", "The remaining notes are on the crystal's structure and ground state.", "The gap in r²SCAN is typically 20 to 30% too narrow, by our tests."], "structure": {"cell": {"a": 5.249, "c": 14.147}, "sites": [["Mg", "3a", 0, 0, 0], ["Mg", "3a", 0, 0, 0.4973], ["Hf", "3a", 0, 0, 0.2094], ["Sn", "3a", 0, 0, 0.707], ["O", "9b", 0.0354, 0.6727, 0.2735], ["O", "9b", 0.0352, 0.3607, 0.7728]], "relaxed_in": "r²SCAN", "starting_structure": "a calculated one from the Alexandria database"}, "values": {"bulk_modulus_GPa": 175, "shear_modulus_GPa": 99.4, "young_modulus_GPa": 251, "poisson_ratio": 0.26, "elastically_stable": true, "elastic_constants_GPa": {"C11": 316, "C12": 123, "C13": 105, "C33": 283, "C44": 104, "C14": 3.1, "C15": -3.5}, "density_g_per_cm3": 6.52, "hydrostatic_bulk_modulus_GPa": 175, "bulk_modulus_bounds_GPa": [175, 176], "shear_modulus_bounds_GPa": [99.2, 99.6], "universal_anisotropy_index": 0.03, "bulk_over_shear_modulus": 1.76, "young_moduli_along_x_y_z_GPa": [251, 251, 233], "linear_compressibilities_along_x_y_z_per_TPa": [1.74, 1.74, 2.23], "longitudinal_sound_speed_km_per_s": 6.87, "transverse_sound_speed_km_per_s": 3.91, "mean_sound_speed_km_per_s": 4.34, "debye_temperature_K": 577, "minimum_lattice_thermal_conductivity_W_per_m_K": 1.6}, "ground_state": {"method": "r²SCAN", "program": "dft", "energy_above_hull_meV_per_atom": 26, "magnetic_order": "none"}, "run_times": {"this_property": ["r²SCAN relaxation in a fixed cell for the elastic constants, 4 runs (10 atoms, 196 k-points, 5 steps): 22 to 24 s each on 16 vCPUs (AMD EPYC), summing to 92 s."]}}